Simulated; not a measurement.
{"formula": "Al2Si2O5(OH)4", "space_group": "P1", "property": "Seebeck coefficient against doping and temperature", "of": {"carriers": "holes"}, "method": {"name": "Boltzmann equation at a constant relaxation time, on r²SCAN's bands with spin–orbit coupling and without rVV10", "program": "The DFT code and BoltzTraP2 26.3.1", "known_error": "In our only tests with gaps over 1 eV in r²SCAN, on three oxides and TiCoSb, whose gaps reach 2.2 eV, it fell short of all 14 measured coefficients, typically by a third."}, "notes": ["BoltzTraP2 interpolated the bands from 249 k-points that symmetry leaves distinct, and misses further points near the edges by about 1 meV.", "Each mass is that of one parabolic band with as many holes and the same conductivity or Seebeck coefficient.", "While one sign of carrier conducts, the coefficient depends on how the relaxation time changes with energy, and not on its length. The second set of values has scattering in proportion to the density of states, which in doped crystals missed measurements by more, nearly always falling short, and sometimes had the wrong sign.", "Doping only moves the Fermi level in the static crystal's bands, which is crude at 10²¹ per cm³. Phonon drag and polarons are left out, and whether the crystal can be so doped or so heated isn't calculated.", "The remaining notes are on the crystal's structure and ground state.", "The gap in r²SCAN+rVV10 is typically 20 to 30% too narrow, by our tests."], "caution": "Some of these results are doubtful; see the notes after them.", "values": {"net_doping_per_cm3": [1e+18, 1e+19, 1e+20, 1e+21], "seebeck_coefficient_microvolt_per_K": {"300 K": [774, 575, 377, 175], "600 K": [817, 618, 420, 220], "900 K": [845, 646, 448, 249]}, "seebeck_coefficient_with_scattering_by_density_of_states_microvolt_per_K": {"300 K": [753, 555, 356, 155], "600 K": [804, 605, 407, 207], "900 K": [840, 642, 444, 246]}, "seebeck_coefficient_by_axis_microvolt_per_K": {"best conducting": {"300 K": [778, 579, 380, 179], "600 K": [817, 618, 420, 219], "900 K": [842, 644, 445, 245]}, "second": {"300 K": [768, 570, 371, 169], "600 K": [816, 618, 419, 220], "900 K": [848, 649, 451, 252]}, "third": {"300 K": [806, 607, 409, 216], "600 K": [860, 662, 464, 265], "900 K": [882, 684, 486, 286]}}, "conductivity_over_relaxation_time_1e18_per_ohm_m_s": {"300 K": [0.0053, 0.053, 0.52, 4.9], "600 K": [0.0033, 0.033, 0.32, 3.0], "900 K": [0.0023, 0.023, 0.23, 2.1]}, "conductivity_over_relaxation_time_by_axis_1e18_per_ohm_m_s": {"best conducting": {"300 K": [0.0091, 0.091, 0.9, 8.5], "600 K": [0.0057, 0.057, 0.57, 5.3], "900 K": [0.0039, 0.039, 0.39, 3.7]}, "second": {"300 K": [0.0066, 0.066, 0.66, 6.0], "600 K": [0.004, 0.039, 0.39, 3.6], "900 K": [0.0028, 0.028, 0.28, 2.6]}, "third": {"300 K": [0.00013, 0.0013, 0.013, 0.13], "600 K": [0.00011, 0.0011, 0.011, 0.11], "900 K": [9.4e-05, 0.00094, 0.0094, 0.092]}}, "fermi_level_below_the_valence_band_top_eV": {"300 K": [-0.19, -0.13, -0.07, 0.0], "600 K": [-0.42, -0.3, -0.18, -0.05], "900 K": [-0.66, -0.49, -0.31, -0.12]}, "conductivity_mass_in_electron_masses": {"300 K": [5.3, 5.3, 5.4, 5.8], "600 K": [8.7, 8.7, 8.7, 9.4], "900 K": [12, 12, 12, 13]}, "seebeck_mass_in_electron_masses": {"300 K": [8.8, 8.8, 8.7, 7.7], "600 K": [6.1, 6.1, 6.1, 5.7], "900 K": [5.1, 5.1, 5.0, 4.8]}, "highest_power_factor_over_relaxation_time_1e10_W_per_m_K2_s": {"300 K": 15, "600 K": 14, "900 K": 13}, "doping_at_that_power_factor_per_cm3": {"300 K": 9e+20, "600 K": 1e+21, "900 K": 1e+21}, "seebeck_coefficient_at_that_power_factor_microvolt_per_K": {"300 K": 189, "600 K": 220, "900 K": 249}, "gap_of_these_bands_eV": 5.85}, "structure": {"cell": {"a": 5.142, "b": 5.141, "c": 7.338, "alpha": 74.44, "beta": 84.5, "gamma": 60.2}, "sites": [["Al", "1a", 0, 0, 0], ["Al", "1a", 0.3291, 0.3293, 0.0018], ["H", "1a", 0.3462, 0.5685, 0.2603], ["H", "1a", 0.4642, 0.9179, 0.8512], ["H", "1a", 0.6849, 0.8898, 0.2617], ["H", "1a", 0.9601, 0.2766, 0.2491], ["Si", "1a", 0.0055, 0.8013, 0.6126], ["Si", "1a", 0.6626, 0.4582, 0.6145], ["O", "1a", 0.0407, 0.7251, 0.8386], ["O", "1a", 0.056, 0.2261, 0.1351], ["O", "1a", 0.2767, 0.1065, 0.848], ["O", "1a", 0.2909, 0.6099, 0.1299], ["O", "1a", 0.3264, 0.6326, 0.5183], ["O", "1a", 0.6609, 0.3451, 0.8401], ["O", "1a", 0.6753, 0.992, 0.13], ["O", "1a", 0.785, 0.703, 0.5422], ["O", "1a", 0.8609, 0.1721, 0.518]], "relaxed_in": "r²SCAN+rVV10", "starting_structure": "a measured one from the Crystallography Open Database"}, "ground_state": {"method": "r²SCAN+rVV10", "program": "dft", "energy_above_hull_meV_per_atom": 10, "magnetic_order": "none"}, "notes_on_the_results": {"notes": ["The holes are so heavy that they may hop rather than move in bands, which the calculation assumes.", "The bands have a gap of 5.85 eV, against a gap of 5.86 eV without spin–orbit coupling.", "Within 0.3 eV of their top, the valence bands have maxima at the zone-boundary point k = (0, 0.5, 0.5) (one valley), at the zone-boundary point k = (0.5, 0, −0.5) (one valley), at the zone-boundary point k = (0.5, 0.5, 0) (one valley, 0.01 eV lower), at Γ (one valley, 0.09 eV lower) and further off at other points. Here k is in the reciprocal axes of the conventional cell. Valleys with a barrier of under 15 meV between them count as one.", "The values without an axis are for grains of all orientations side by side. In so low a symmetry the axes are the conductivity's principal ones, which are found anew at each doping and temperature. It can conduct under 5% as well along the third as it does at best, so the coefficient there is of little use.", "The highest power factor is sought among the dopings of 10¹⁷ to 10²¹ per cm³ that give the coefficient the carriers' own sign, and leave the Fermi level within 0.5 eV of the gap. At 600 and 900 K it is still rising at one of those limits."]}, "run_times": {"this_property": ["r²SCAN single point (17 atoms, 75 k-points): 16 s on 4 vCPUs (AMD EPYC).", "r²SCAN single point (17 atoms, 280 k-points): 11 s on 16 vCPUs (AMD EPYC).", "r²SCAN single point with band energies, 2 runs (17 atoms, 75 k-points): 8 s (bands at 52 k-points) and 14 s (bands at 194 k-points) on 16 vCPUs (AMD EPYC).", "r²SCAN+SOC single point with band energies, 3 runs (17 atoms, 75 k-points): from 15 s (bands at 32 k-points) to 81 s (bands at 116 k-points) on 16 vCPUs, summing to 1.9 min.", "BoltzTraP2, band interpolation and Boltzmann transport (17 atoms, 16 bands, 249 irreducible k-points): 14 s on 4 vCPUs (AMD EPYC).", "BoltzTraP2, band interpolation and search for valleys (17 atoms, 16 bands, 249 irreducible k-points): 7 s on 4 vCPUs (AMD EPYC).", "Together these used 42 vCPU-minutes."]}}